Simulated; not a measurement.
{"formula": "Li3NpV2Se6", "space_group": "P-1", "property": "magnetic ground state among collinear orders", "method": {"name": "r²SCAN", "program": "dft", "known_error": "On compounds of Ce, Yb and the actinides in our tests, it told rightly whether a magnet has a net moment or is an antiferromagnet in 29 of 41, and gave moments to 30 of 43 that have no magnetic order."}, "notes": ["The moments are spins alone, and a site's is that within a sphere whose radius is about 0.4 of its atom's shortest bond.", "A label such as Se1 counts that element's sites, in the structure's order.", "The values with spin–orbit coupling rest on a further run, with no atom moved and the spins started along c. All the others leave it out. A small change in an actinide's spin doesn't show that the coupling matters little.", "A partly filled 5f shell has several states in r²SCAN, and a calculation can end in one that is up to 0.1 eV per atom above the lowest, with another gap and another ranking of the magnetic orders. An order of the 5f electrons can distort a crystal far more here than it really does: in our tests it strained a cubic one by 3.5%.", "The moments on neptunium are the spins alone, without the orbital moment, which opposes the spin and is usually as large or larger. The real moments on neptunium, and their order, may be quite different, or they may vanish.", "r²SCAN puts the filled 5f levels of neptunium too high and the empty ones too low, so the real gap may be much wider than r²SCAN's."], "caution": "Some of these results are doubtful; see the notes after them.", "values": {"magnetic_order": "ferromagnetic", "kind_of_order_is_decided_in_this_method": false, "net_moment_μB_per_formula_unit": 8.0, "magnetisation_T": 0.38, "site_moments_μB": {"Np": 3.24, "V": 2.13, "Se1": -0.07, "Se3": -0.07, "Se2": -0.08}, "with_spin_orbit": {"sizes_of_spin_moments_μB": {"Np": 3.06, "V": 2.13}, "net_spin_moment_μB_per_formula_unit": 7.88}, "without_it_on_the_same_k_points": {"sizes_of_spin_moments_μB": {"Np": 3.24, "V": 2.13}, "net_spin_moment_μB_per_formula_unit": 8.0}, "list_of_orders_from_another_structure_or_filling": [{"order": "spins opposed in none of the Np–V pairs at 3.80 Å, all of the V–V pairs at 3.82 Å, all of the Np–V pairs at 6.80 Å and half of the V–V pairs at 6.81 Å", "energy_meV_per_magnetic_atom": -1.6}, {"order": "parallel spins", "energy_meV_per_magnetic_atom": 0}, {"order": "spins opposed in none of the Np–V pairs at 3.80 Å, all of the V–V pairs at 3.82 Å, none of the Np–V pairs at 6.80 Å and half of the V–V pairs at 6.81 Å", "energy_meV_per_magnetic_atom": 0.5}, {"order": "spins opposed in all of the Np–V pairs at 3.80 Å, all of the V–V pairs at 3.82 Å, none of the Np–V pairs at 6.80 Å and half of the V–V pairs at 6.81 Å", "energy_meV_per_magnetic_atom": 23}, {"order": "Np opposed to V (spins opposed in all of the Np–V pairs at 3.80 Å, none of the V–V pairs at 3.82 Å, all of the Np–V pairs at 6.80 Å and none of the V–V pairs at 6.81 Å)", "energy_meV_per_magnetic_atom": 33}]}, "structure": {"cell": {"a": 6.578, "b": 6.579, "c": 6.815, "alpha": 71.11, "beta": 81.15, "gamma": 60.97}, "sites": [["Li", "1a", 0, 0, 0], ["Li", "2i", 0.3245, 0.3501, 0.0019], ["Np", "1g", 0, 0.5, 0.5], ["V", "2i", 0.3448, 0.8443, 0.4995], ["Se", "2i", 0.0027, 0.7754, 0.7364], ["Se", "2i", 0.3525, 0.0649, 0.7475], ["Se", "2i", 0.3546, 0.5809, 0.2656]], "relaxed_in": "r²SCAN", "starting_structure": "a calculated one from the Alexandria database"}, "ground_state": {"method": "r²SCAN", "program": "dft", "energy_above_hull_meV_per_atom": 0}, "notes_on_the_results": {"notes": ["By their coarse meshes of k-points, the list's energies can be several meV off.", "The runs in the list of orders had another structure, spin state or filling of the orbitals than the ground state, so their energies don't measure the coupling of its spins.", "The crystal's relaxation began in space group C2/m with 12 atoms in the primitive cell, and didn't keep that symmetry.", "The magnetic order is undecided, since an order that lay near or below parallel spins in rougher runs has no final run on this structure. The values are for the lowest that has one.", "This is the lowest state found from 15 collinear starts. The list's distances and energies, per Np or V atom, are from rougher runs with fewer k-points, on the structure to which parallel spins first relaxed. With the two compared states relaxed and with the full k-points, the best other state (spins opposed in half of the Np–V pairs at 3.80 Å, half of V–V at 3.82 Å, half of Np–V at 6.80 Å and 1/4 of V–V at 6.81 Å) lies 25 meV per Np or V atom higher. The list leaves out further states, from +0.9 up. In the list, the states at 0, +0.5, +23 and +33 are metals.", "Parallel spins gain 32 meV per Np or V atom by a distortion that changes the crystal's symmetry, to which an opposed order led. Much of that gain may come from another filling of the f orbitals, and not from the atoms' moves.", "Another order, which lay 1.6 meV per Np or V atom below parallel spins in the rougher runs, has no final run on this state's structure. So their lead may be smaller."]}}